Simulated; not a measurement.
{"material": "amorphous Fe₆₂B₃₃Ni₅", "nominal_atomic_percent": {"B": 33.0, "Fe": 62.0, "Ni": 5.0}, "how_its_cells_were_made": "The learned potential PET-OMat-S 1.0 cooled 4 melts of about 100 atoms (starting temperature 2400 to 2500 K) at 66 to 68 K/ps, with its pressure corrected to DFT's, to 45% of their starting temperature, and then to 300 K in a few ps. VASP, in r²SCAN at one k-point, with collinear spin from a ferromagnetic start, then relaxed each glass's atoms and volume at 0 K. So fast a quench leaves more disorder than a real glass has, and the composition may really crystallise or unmix.", "cell": "Number 2 of 4. One cell's values scatter about the glass's.", "atoms_in_the_cell": {"B": 34, "Fe": 63, "Ni": 5}, "structure": {"method": "A learned potential's quench, relaxed in r²SCAN by VASP.", "cubic_cell_side_angstrom": 9.911, "positions_angstrom": {"B": [[3.94, 1.42, 4.1], [8.14, 5.03, 1.59], [7.07, 8.73, 9.3], [9.19, 2.64, 8.1], [3.13, 1.33, 7.01], [1.8, 0.14, 7.25], [7.97, 1.5, 1.16], [9.55, 9.0, 1.73], [6.71, 0.88, 7.03], [0.14, 8.39, 7.63], [9.02, 0.72, 4.36], [8.46, 4.32, 8.28], [3.15, 7.11, 8.21], [8.58, 5.86, 5.55], [1.35, 3.97, 5.59], [7.57, 7.21, 8.54], [2.28, 4.54, 9.67], [3.0, 1.28, 1.11], [0.68, 2.22, 9.17], [1.05, 8.19, 4.86], [3.87, 8.19, 5.65], [8.56, 9.35, 3.21], [5.09, 6.29, 0.5], [0.72, 7.26, 3.39], [5.23, 3.55, 8.78], [4.67, 4.97, 1.56], [5.52, 9.38, 2.22], [9.52, 3.76, 2.09], [6.73, 2.41, 5.95], [7.38, 6.41, 4.35], [2.72, 9.55, 0.52], [4.9, 4.75, 4.75], [1.88, 5.95, 3.08], [5.44, 3.46, 2.01]], "Fe": [[1.17, 2.27, 7.03], [3.07, 3.19, 8.19], [5.65, 8.91, 6.46], [7.04, 2.93, 7.95], [5.45, 7.58, 8.58], [6.35, 4.54, 0.42], [3.06, 2.86, 5.38], [3.85, 3.13, 0.54], [7.58, 9.43, 1.25], [0.39, 5.54, 1.51], [8.66, 5.79, 9.69], [2.5, 1.14, 9.04], [4.86, 9.36, 4.19], [9.32, 4.03, 6.27], [2.14, 5.19, 7.22], [3.27, 9.46, 2.42], [9.23, 8.23, 9.67], [5.65, 2.87, 4.15], [4.6, 7.28, 2.37], [9.53, 1.76, 2.54], [0.72, 5.97, 5.08], [6.8, 8.17, 3.34], [4.96, 1.46, 8.26], [0.77, 9.53, 3.4], [0.53, 4.24, 8.73], [0.67, 2.01, 4.77], [2.77, 7.62, 4.02], [7.39, 9.81, 5.19], [1.21, 3.99, 3.47], [3.68, 9.13, 7.63], [4.89, 3.84, 6.71], [1.72, 8.71, 8.94], [1.86, 7.66, 6.64], [6.98, 0.9, 3.01], [0.02, 0.47, 8.34], [8.74, 7.14, 2.33], [5.08, 9.72, 0.22], [4.06, 5.34, 8.99], [6.61, 5.34, 8.14], [2.99, 5.35, 4.91], [5.27, 6.86, 4.61], [2.64, 0.09, 5.22], [0.72, 0.54, 0.8], [8.77, 3.14, 0.24], [7.45, 3.17, 2.32], [8.07, 8.91, 7.38], [1.39, 3.08, 1.01], [6.15, 2.13, 0.42], [7.67, 0.8, 9.01], [3.59, 7.71, 0.21], [6.84, 4.61, 5.5], [3.67, 3.92, 3.11], [4.42, 6.37, 6.7], [8.95, 7.79, 4.79], [4.74, 1.49, 2.28], [7.05, 7.02, 6.37], [1.39, 6.44, 9.24], [6.29, 5.31, 2.94], [9.34, 6.4, 7.44], [1.47, 7.89, 1.53], [6.86, 7.09, 0.78], [4.95, 1.27, 5.93], [8.77, 4.89, 3.69]], "Ni": [[2.83, 5.59, 1.35], [8.59, 1.51, 6.57], [2.28, 1.74, 2.98], [8.14, 2.6, 4.52], [0.24, 9.65, 5.96]]}}, "density": {"method": "The volume that VASP's r²SCAN gave after the learned potential's quench.", "known_error": "Against 31 measured amorphous metals it was 3% high on average, and its root-mean-square error in a change was 9%.", "g_per_cm3": 7.13}}